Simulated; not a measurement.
{"formula": "Ba4Mg3", "space_group": "R-3m", "property": "orbital make-up of the electronic states", "method": {"name": "r²SCAN, with Löwdin's projections of the states", "program": "our DFT code", "known_error": "In our tests on 61 crystals, our DFT code and VASP agreed within 0.05 eV on a centre and 1 point on a share nine times in ten, but another choice of orbitals often changes a share by 10 to 60% of itself, and typically moves a centre by 0.1 eV, or by 0.3 for an early metal's d and 0.7 for a metal's p."}, "notes": ["Our DFT code projects the states on free atoms' orbitals, made orthogonal by Löwdin's method, and our own script averages over energy, so counts and shares are approximate.", "A shell's centre is the mean energy of the middle 80% of its filled states, over all its element's atoms, and its marks are the means around their 10% and 90% points. Its count includes its share of the bonds, so a formally empty shell has one too.", "Energies are from the Fermi level, and states are counted down to −17 eV. A shell may have gaps between its marks, so its centre is a mean and needn't be a level. Weight in a distant band can pull a mark far out, and the centre too.", "Densities of states are of both spins, and are converged to about 5%, except beside narrow peaks and in dips. Those at the Fermi level are averaged over about 0.1 eV, so beside a steep edge they take in its tail.", "The rest of the states lies in shells that aren't named, such as most elements' outer s, or in no orbital, as between the atoms. Most metals' empty p shells aren't projected on, so their neighbours' counts and shares take in part of that weight.", "The empty d shell of Ba is projected on for the shares, and not for the counts.", "The d shell of Ba is wide enough to take in part of the neighbours' states, so its weight at the Fermi level can be too high.", "These states are calculated without spin–orbit coupling, which would split Ba 5p."], "caution": "The crystal's structure or ground state is in some doubt; see the notes after the results.", "values": {"filled_shells": {"Ba 5p": {"electrons_per_atom": 6.0, "centre_eV": -14.53, "lower_mark_eV": -14.8, "upper_mark_eV": -14.3}}, "states_at_the_fermi_level_per_eV_per_atom": 1.11, "mean_states_per_eV_per_atom_in_ranges_from_the_fermi_level": {"−1.5 to 0 eV": 0.76, "−0.3 to 0 eV": 1.07, "0 to 0.3 eV": 1.11, "0 to 1.5 eV": 1.03}, "shares_at_the_fermi_level_percent": {"Ba 5d": 70, "the rest": 30}, "states_at_the_fermi_level_per_eV_per_atom_of_its_element": {"Ba 5d": 1.36}}, "structure": {"cell": {"a": 6.19, "c": 30.128}, "sites": [["Ba", "6c", 0, 0, 0.1255], ["Ba", "6c", 0, 0, 0.377], ["Mg", "3a", 0, 0, 0], ["Mg", "6c", 0, 0, 0.2547]], "relaxed_in": "r²SCAN", "starting_structure": "a calculated one from the Alexandria database"}, "ground_state": {"method": "r²SCAN", "program": "our DFT code", "energy_above_hull_meV_per_atom": 73, "magnetic_order": "none"}, "notes_on_the_results": {"notes": ["Within 1.5 eV of the Fermi level the density of states, per eV and atom and averaged over about 0.1 eV, is highest (1.35) at −0.35 eV. It stays above half of that from −0.68 to +1.08 eV. Within 1.5 eV of the Fermi level it is lowest (0.12) at the lower end of that range.", "The remaining notes are on the crystal's structure and ground state.", "Another structure of this formula, one from Alexandria in space group I4/mmm, lies 15 meV per atom below the crystal."]}, "run_times": {"this_property": ["Our DFT code, r²SCAN single point with density of states, 2 runs (7 atoms, 7×7×7 k-mesh, 13×13×13 k-mesh for the density of states): 30 to 40 s each on 16 vCPUs (Intel Xeon).", "Of these, the runs added for the analysis of the shells (methods run: r²SCAN) used 8.0 vCPU-minutes.", "Of these, the runs added for the analysis of the Fermi level (methods run: r²SCAN) used 11 vCPU-minutes.", "A calculation may also rest on runs that weren't added for it."]}}